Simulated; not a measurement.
{"formula": "RbYCuSe3", "space_group": "P2_1/m", "property": "Bader charges", "method": {"name": "r²SCAN+rVV10, with Bader's analysis of the density", "program": "our DFT code", "known_error": "In our tests on over 100 crystals, our DFT code's and VASP's mean charges of an element differed by 0.01 e in the median, and by about 0.3 e at most, in perchlorates, where our DFT code's match a calculation with all the electrons."}, "notes": ["Sites are numbered by element in the order of the structure's list, and are given only where an element's atoms differ by 0.05 e or more.", "A Bader charge is not an oxidation state: in a salt it's usually smaller, and in an alloy it also counts how the atoms share the space.", "Our own script averages the atoms' charges, and gives any maximum of the density on a bond between two like atoms of a non-metal or metalloid to those atoms.", "Electrons between the atoms, as in an electride, count as an atom's unless the density has a maximum there."], "structure": {"cell": {"a": 9.24, "b": 4.055, "c": 9.614, "beta": 109.55}, "sites": [["Rb", "2e", 0.2097, 0.25, 0.2452], ["Y", "2e", 0.6756, 0.25, 0.1406], ["Cu", "2e", 0.0826, 0.25, 0.6043], ["Se", "2e", 0.1107, 0.25, 0.8626], ["Se", "2e", 0.5293, 0.25, 0.8305], ["Se", "2e", 0.8121, 0.25, 0.4625]], "relaxed_in": "r²SCAN+rVV10", "starting_structure": "a calculated one from the Alexandria database"}, "values": {"mean_charges_e": {"Rb": 0.81, "Y": 1.94, "Cu": 0.44, "Se": -1.06}, "charges_of_unlike_sites_e": {"Se1": -1.12, "Se2": -1.29, "Se3": -0.78}, "mean_basin_volumes_Å3": {"Rb": 27.5, "Y": 14.9, "Cu": 13.8, "Se": 35.9}}, "ground_state": {"method": "r²SCAN+rVV10", "program": "our DFT code", "energy_above_hull_meV_per_atom": 53, "magnetic_order": "none"}, "notes_on_the_results": {"notes": ["The basins leave out 3% of the cell, where the density is under 0.001 electrons per bohr³."]}, "run_times": {"this_property": ["Our DFT code, r²SCAN+rVV10 single point with Bader charges (12 atoms, 270 k-points): 40 s on 16 vCPUs (Intel Xeon)."]}}